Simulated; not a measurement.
{"formula": "HfTaC", "space_group": "Pnma", "property": "Bader charges", "method": {"name": "r²SCAN, with Bader's analysis of the density", "program": "our DFT code", "known_error": "In our tests on over 100 crystals, our DFT code's and VASP's mean charges of an element differed by 0.01 e in the median, and by about 0.3 e at most, in perchlorates, where our DFT code's match a calculation with all the electrons."}, "notes": ["A Bader charge is not an oxidation state: in a salt it's usually smaller, and in an alloy it also counts how the atoms share the space.", "Our own script averages the atoms' charges, and gives any maximum of the density on a bond between two like atoms of a non-metal or metalloid to those atoms.", "Electrons between the atoms, as in an electride, count as an atom's unless the density has a maximum there.", "The values leave out spin–orbit coupling."], "structure": {"cell": {"a": 10.93, "b": 3.221, "c": 5.088}, "sites": [["Hf", "4c", 0.2144, 0.25, 0.2137], ["Ta", "4c", 0.0322, 0.25, 0.7496], ["C", "4c", 0.3805, 0.25, 0.4752]], "relaxed_in": "r²SCAN", "starting_structure": "a calculated one from the Alexandria database"}, "values": {"mean_charges_e": {"Hf": 1.33, "Ta": 0.84, "C": -2.17}, "mean_basin_volumes_Å3": {"Hf": 15.0, "Ta": 17.3, "C": 12.5}}, "ground_state": {"method": "r²SCAN", "program": "our DFT code", "energy_above_hull_meV_per_atom": 74, "magnetic_order": "none"}, "run_times": {"this_property": ["Our DFT code, r²SCAN single point with Bader charges (12 atoms, 462 k-points): 52 s on 4 vCPUs (AMD EPYC)."]}}